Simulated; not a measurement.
{"formula": "LiMoFeAl", "space_group": "F-43m", "property": "magnetic ground state among collinear orders", "method": {"name": "r²SCAN", "program": "dft", "known_error": "On metals of V to Ni other than oxides and halides in our tests, it told rightly whether a magnet has a net moment or is an antiferromagnet in 82 of 96, made strong magnets' net moments 14% too large on average, and gave moments to 13 of 22 that have no magnetic order. Its competing phases and elements may have used any of our builds. Put on one zero, their energies agreed within 0.13 meV per atom in nine of ten, but about one magnetic run in fifty ended in another state."}, "notes": ["r²SCAN puts the magnetic metals Cr, Fe and Co too low in energy beside many of their compounds, so one that has been made can seem unstable, most of all where that element is among its competing phases."], "values": {"magnetic_order": "none", "kind_of_order_is_decided_in_this_method": true, "net_moment_μB_per_formula_unit": 0.0}, "structure": {"cell": {"a": 5.81}, "sites": [["Li", "4a", 0, 0, 0], ["Mo", "4c", 0.25, 0.25, 0.25], ["Fe", "4b", 0.5, 0.5, 0.5], ["Al", "4d", 0.75, 0.75, 0.75]], "relaxed_in": "r²SCAN", "starting_structure": "a calculated one from the Open Quantum Materials Database"}, "ground_state": {"method": "r²SCAN", "program": "dft", "energy_above_hull_meV_per_atom": 148}, "notes_on_the_results": {"notes": ["No lower state came from starting with parallel or opposed spins."]}}